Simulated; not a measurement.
{"formula": "CsRbAgAs", "space_group": "P2_1/m", "property": "relaxed structure and formation energy", "method": {"name": "r²SCAN+rVV10", "program": "dft"}, "notes": ["A learned potential took the relaxation's first steps, and DFT finished it. No distortion of lower symmetry was looked for, except any that an order of spins or orbitals brings, so the crystal may be unstable against one.", "The hull is built from a list of measured and predicted phases of these elements, in the same method. Most of those were relaxed by a learned potential and then loosely by DFT, which in a few left the potential's cell as it was.", "In our tests the cohesive energies of 22 transition metals missed by 0.4 eV per atom on average, and a compound carries its elements' errors in proportion.", "The formation energy is relative to bcc Cs, bcc Rb, fcc Ag and grey As.", "Our list of phases has no other structure of this formula, so none was compared.", "The gap in r²SCAN+rVV10 is typically 20 to 30% too narrow, by our tests."], "values": {"formation_energy_eV_per_atom": -0.478, "energy_above_hull_meV_per_atom": 1, "cohesive_energy_eV_per_atom": 2.44, "band_gap_eV": 1.28, "gap_is_direct": false, "least_direct_gap_eV": 1.32, "density_g_per_cm3": 4.93, "volume_Å3_per_atom": 33.81, "magnetic_order": "none", "dimensions_of_bonding": 3, "is_polar": false, "nearest_neighbours_Å": {"Ag–As": 2.53, "Rb–As": 3.56, "Cs–Rb": 3.66}, "neighbours": {"Cs": "5 Rb at 3.66 to 4.61 Å, 4 Ag (2 at 3.75 and 2 at 3.84 Å), 4 As (1 at 3.76, 1 at 3.77 and 2 at 3.86 Å) and 2 Cs at 3.94 Å", "Rb": "4 As (1 at 3.56, 2 at 3.59 and 1 at 3.63 Å), 5 Cs at 3.66 to 4.61 Å, 4 Ag (2 at 3.76 and 2 at 4.28 Å) and 2 Rb at 3.99 Å", "Ag": "2 As at 2.53 Å (180° apart), 2 Ag at 3.11 Å, 4 Cs (2 at 3.75 and 2 at 3.84 Å) and 2 Rb at 3.76 Å", "As": "2 Ag at 2.53 Å (76° apart), 4 Rb (1 at 3.56, 2 at 3.59 and 1 at 3.63 Å) and 4 Cs (1 at 3.76, 1 at 3.77 and 2 at 3.86 Å)"}, "lowest_mixture_of_other_formulas": [{"formula": "Cs2AgAs", "space_group": "Cmcm", "share_of_atoms": 0.5, "formation_energy_eV_per_atom": -0.496, "structure_is_by_analogy": true}, {"formula": "Rb2AgAs", "space_group": "Cmcm", "share_of_atoms": 0.5, "formation_energy_eV_per_atom": -0.463, "structure_is_by_analogy": true}], "energy_above_that_mixture_meV_per_atom": 1}, "structure": {"cell": {"a": 6.487, "b": 6.218, "c": 6.991, "beta": 106.41}, "sites": [["Cs", "2e", 0.4535, 0.25, 0.8194], ["Rb", "2e", 0.8051, 0.25, 0.4915], ["Ag", "2a", 0, 0, 0], ["As", "2e", 0.2287, 0.25, 0.2612]], "relaxed_in": "r²SCAN+rVV10", "before_relaxation": {"source": "a calculated one from the Open Quantum Materials Database", "space_group": "P2_1/m", "cell": {"a": 6.762, "b": 6.438, "c": 6.833, "beta": 106.23}, "sites": [["Cs", "2e", 0.4722, 0.25, 0.8154], ["Rb", "2e", 0.8194, 0.25, 0.4788], ["Ag", "2a", 0, 0, 0], ["As", "2e", 0.2354, 0.25, 0.2529]]}}, "notes_on_the_results": {"notes": ["No moments survive from a start with parallel spins.", "The band gap is indirect, from Γ to the zone-boundary point k = (0, 0, 0.5). The least direct gap lies at Γ. Here k is in the reciprocal axes of the conventional cell."], "on_the_method": {"known_error": "On compounds with a large volume per atom in our tests, it missed measured formation enthalpies by 0.06 eV per atom and volumes by 1.7% on average. Its competing phases and elements may have used any of our builds. Put on one zero, their energies agreed within 0.13 meV per atom in nine of ten, but about one magnetic run in fifty ended in another state."}}, "run_times": {"relaxation_and_ground_state": ["The learned potential PET-MAD, first guess at the structure, which DFT may not use (8 atoms): 17 s on 4 vCPUs (AMD EPYC).", "r²SCAN+rVV10 single point, 2 runs (8 atoms): 19 s (36 k-points, spin-polarised) and 35 s (150 k-points) on 4 vCPUs (Intel Xeon).", "r²SCAN+rVV10 relaxation (8 atoms, 36 k-points, 5 steps): 29 s on 4 vCPUs (Intel Xeon).", "r²SCAN+rVV10 single point with band energies (8 atoms, 36 k-points, bands at 99 k-points): 18 s on 16 vCPUs (Intel Xeon).", "r²SCAN+rVV10 single point with band energies (8 atoms, 36 k-points, bands at 21 k-points): 18 s on 4 vCPUs (Intel Xeon).", "Together these used 13 vCPU-minutes."]}}